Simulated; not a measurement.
{"formula": "Mg2CoRh5B2", "space_group": "P4/mbm", "property": "surface energy and work function", "of": {"face": "(2 1 0)", "terminations": ["Mg, with CoRh2 (out of CoRh3) at 0.12 Å and Mg at 0.85 Å beneath it as cut", "Mg, with Rh (out of CoRh3) at 0.12 Å and Mg at 0.85 Å beneath it as cut"]}, "method": {"name": "r²SCAN on a slab", "program": "dft", "known_error": "In our r²SCAN tests on four faces of Fe and Ni, work functions were 0.25 to 1.0 eV too low, and Fe's mean surface energy matched measurement; other magnets' are untested."}, "notes": ["The slab was started in the crystal's magnetic order, and no other was tried at the face.", "The surface stress is rough: in our test on one face of a metal, it went from 0.8 to 1.9 N/m with the mesh and the thickness.", "The moments are sizes, for each element's outermost atoms, however deep those lie. Each is within a sphere whose radius is about 0.4 of its atom's shortest bond, so a change in that bond at the face changes the value by that alone.", "The cut isn't flat, but goes round some atoms.", "The cut breaks 23.2 Mg–Rh (2.74 to 2.90 Å), 13.2 Co–Rh (2.56 Å), 13.2 Rh–Rh (2.73 to 2.98 Å), 6.6 Mg–B (2.60 to 2.86 Å) and 3.3 Rh–B (2.21 Å) bonds per nm², for the two new faces together.", "The slab's two sides differ, so its energy and stress are their means, and any pair of numbers is in the order of the terminations.", "The slab is bare and stoichiometric. A learned potential (PET-OMat) chose its cut and starting positions, from which r²SCAN relaxed it, with its middle held. A reconstruction may have been missed, and no other thickness was tried.", "The remaining notes are on the crystal's structure and ground state.", "r²SCAN can give a metal moments that are too large, or that the real one lacks, and can choose the wrong order."], "caution": "Some of these results are doubtful; see the notes after them.", "values": {"mean_surface_energy_J_per_m2": 2.11, "work_function_eV": [4.23, 4.38], "mean_tensile_surface_stress_averaged_over_directions_N_per_m": 1.6, "outer_atoms_move_out_from_slab_middle_A": [{"Mg": -0.12}, {"Mg": -0.15}], "moment_within_spheres_of_topmost_atoms_μB": [{"Co": 2.27}, {"Co": 2.26}], "their_moment_within_spheres_in_the_crystal_μB": [{"Co": 2.32}, {"Co": 2.32}]}, "structure": {"cell": {"a": 9.312, "c": 2.901}, "sites": [["Mg", "4g", 0.1761, 0.6761, 0], ["Co", "2a", 0, 0, 0], ["Rh", "2c", 0, 0.5, 0.5], ["Rh", "8j", 0.0712, 0.2151, 0.5], ["B", "4g", 0.3734, 0.8734, 0]], "relaxed_in": "r²SCAN", "starting_structure": "a calculated one from the Materials Cloud three-dimensional crystals database, as copied in the data set Massive Atomic Diversity", "slab": {"atoms": 60, "thickness_A": 12.5, "surface_cell": {"a": 2.9, "b": 20.82, "gamma": 90.0}}}, "ground_state": {"method": "r²SCAN", "program": "dft", "energy_above_hull_meV_per_atom": 0, "magnetic_order": "ferromagnetic"}, "notes_on_the_results": {"notes": ["The final run, on a finer mesh than the relaxation's, leaves forces of up to 0.13 eV/Å, so the moves are rough.", "Another cut of this face gives 2.11 J/m², as the mean of its two sides."]}, "run_times": {"this_property": ["The learned potential PET-OMat, first guess at the structure, which DFT may not use (20 atoms): 11 s on 4 vCPUs (AMD EPYC).", "The learned potential PET-OMat, screening and relaxations of candidate slabs, 4 runs: from 48 s (at most 109 atoms, 2 faces) to 2.5 min (at most 96 atoms, 7 faces) on 16 vCPUs, summing to 5.7 min.", "r²SCAN relaxation in a fixed cell, 6 runs (spin-polarised, cell with vacuum): from 1.9 min (40 atoms, 39 k-points, 5 steps) to 6.5 min (60 atoms, 26 k-points, 5 steps) on 16 vCPUs (AMD EPYC), summing to 23 min.", "r²SCAN single point, 9 runs (spin-polarised): from 61 s (20 atoms, 950 k-points) to 5.9 min (60 atoms, 57 k-points, cell with vacuum) on 16 vCPUs (AMD EPYC), summing to 29 min.", "Together these used 15 vCPU-hours.", "These runs were for 6 cuts of its faces together."]}}